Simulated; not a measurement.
{"formula": "BaSbSe3", "space_group": "P2_1/c", "property": "electric field gradients and quadrupole couplings", "method": {"name": "r²SCAN+rVV10", "program": "dft", "known_error": "These runs use's own PAW data, which differ from the ground state's."}, "notes": ["The gradients are for atoms at rest. Vzz is the tensor's principal value of largest size. A coupling is the size of eQVzz/h, for the isotope's tabulated quadrupole moment Q (Stone, IAEA, INDC(NDS)-0833, 2021). A site's number counts its element's sites in the structure's order.", "Spin–orbit coupling is left out, which can move the gradients at and beside Sb. In our tests it moved some heavy elements' by next to nothing, and Bi's in Bi₂Se₃ by over half."], "caution": "Some of these results are doubtful; see the notes after them.", "structure": {"cell": {"a": 9.231, "b": 6.761, "c": 11.444, "beta": 121.85}, "sites": [["Ba", "4e", 0.1349, 0.2296, 0.1607], ["Sb", "4e", 0.414, 0.749, 0.404], ["Se", "4e", 0.0857, 0.7027, 0.1909], ["Se", "4e", 0.27, 0.0876, 0.4718], ["Se", "4e", 0.4483, 0.5933, 0.6271]], "relaxed_in": "r²SCAN+rVV10", "starting_structure": "a calculated one from the Alexandria database"}, "values": {"sites": {"Ba": {"Vzz_1e21_V_per_m2": -10.8, "asymmetry": 0.21, "isotope": "137Ba", "quadrupole_coupling_size_MHz": 61.9, "highest_NQR_line_MHz": 31.2}, "Sb": {"Vzz_1e21_V_per_m2": 10.2, "asymmetry": 0.62, "Vzz_axis": "at 64° to its shortest bond (to Se)", "isotope": "121Sb", "quadrupole_coupling_size_MHz": 134, "highest_NQR_line_MHz": 37.9}, "Se1": {"Vzz_1e21_V_per_m2": 41.4, "asymmetry": 0.26}, "Se2": {"Vzz_1e21_V_per_m2": 36.8, "asymmetry": 0.48}, "Se3": {"Vzz_1e21_V_per_m2": -28.8, "asymmetry": 0.65}}}, "ground_state": {"method": "r²SCAN+rVV10", "program": "dft", "energy_above_hull_meV_per_atom": 106, "magnetic_order": "none"}, "notes_on_the_results": {"notes": ["By Löwdin's projections in the DFT code, Sb's p orbital along the axis of Vzz holds 0.80 electrons, and the two across it 0.87 each on average. These counts move charge from anions to cations, so they compare only between sites with like neighbours, and to about 0.03 electron. In our tests an imbalance of under 0.2 electron followed the gradient poorly.", "At Ba, Se1, Se2 and Se3, a coarser mesh of k-points may change the gradient by up to a quarter, or by 0.04 × 10²¹ V/m² where it is small.", "The remaining notes are on the crystal's structure and ground state.", "Another structure of this formula, one from Alexandria in space group P2_12_12_1, lies 102 meV per atom below the crystal.", "The ground state's bands, in r²SCAN+rVV10, touch or overlap only slightly, and that functional can close a real gap."]}, "run_times": {"this_property": ["r²SCAN+rVV10 single point with electric field gradients (20 atoms, 320 k-points): 40 s on 16 vCPUs (Intel Xeon).", "r²SCAN+rVV10 single point with electric field gradients on a coarser k-mesh as a check (20 atoms, 150 k-points): 2.5 min on 4 vCPUs (Intel Xeon).", "r²SCAN+rVV10 single point (20 atoms, 72 k-points): 21 s on 16 vCPUs (AMD EPYC).", "Together these used 26 vCPU-minutes."]}}